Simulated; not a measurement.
{"formula": "CsLi2Cd2Cl7", "space_group": "I4/mmm", "property": "spin–orbit splittings at the band edges", "method": {"name": "r²SCAN with spin–orbit coupling", "program": "dft", "known_error": "In our tests on 11 semiconductors with no atom heavier than tellurium, r²SCAN's split-off energies were typically 5% under the measured ones (in Carrier and Wei, arXiv:cond-mat/0403409), while its gaps are usually too narrow, and its spin splittings have had only one test against measurement (Sakano et al., arXiv:1205.3005)."}, "notes": ["The bands, and so the gap, were made self-consistent with spin–orbit coupling, with no atom moved.", "The crystal has an inversion, which with time reversal keeps every level twofold, so no band's spins are split.", "Coordinates of k are in the reciprocal axes of the conventional cell.", "The remaining notes are on the crystal's structure and ground state.", "The gap of a halide in r²SCAN+rVV10 is typically 25 to 35% too narrow, by our tests."], "structure": {"cell": {"a": 5.235, "c": 20.722}, "sites": [["Cs", "2a", 0, 0, 0], ["Li", "4d", 0, 0.5, 0.25], ["Cd", "4e", 0, 0, 0.3754], ["Cl", "2b", 0, 0, 0.5], ["Cl", "4e", 0, 0, 0.2514], ["Cl", "8g", 0, 0.5, 0.1264]], "relaxed_in": "r²SCAN+rVV10", "starting_structure": "a calculated one from the Alexandria database"}, "values": {"r²SCAN_gap_without_the_coupling_eV": 3.23, "r²SCAN_gap_with_the_coupling_eV": 3.23, "valence_top_at": "zone-boundary point k = (0.5, 0.5, 0)", "conduction_bottom_at": "Γ", "valence_spin_splitting_meV": 0, "valence_spin_splitting_coefficient_α_eV_Å": 0, "conduction_spin_splitting_meV": 0, "conduction_spin_splitting_coefficient_α_eV_Å": 0}, "ground_state": {"method": "r²SCAN+rVV10", "program": "dft", "energy_above_hull_meV_per_atom": 16, "magnetic_order": "none"}, "notes_on_the_results": {"notes": ["Without the coupling, neither edge is a threefold level that lies clear of the other bands, so no split-off energy is given."]}, "run_times": {"this_property": ["r²SCAN single point, 2 runs (12 atoms): 10 s (36 k-points) and 11 s (147 k-points) on 4 vCPUs (Intel Xeon).", "r²SCAN single point with band energies, 2 runs (12 atoms, 36 k-points): 12 s (bands at 15 k-points) and 19 s (bands at 50 k-points) on 4 vCPUs (Intel Xeon).", "r²SCAN+SOC single point with band energies (12 atoms, 36 k-points, with a search for the band edges over many further k-points): 5 s on 16 vCPUs (AMD EPYC).", "Together these used 4.8 vCPU-minutes."]}}